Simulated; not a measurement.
{"formula": "Sc4CoTe", "space_group": "P2_1/m", "property": "electric field gradients and quadrupole couplings", "method": {"name": "r²SCAN", "program": "dft", "known_error": "In our tests on 74 crystals, none a known magnet or with a U, 83 quadrupole couplings lay typically 10% from the measured ones, but small ones can be far off, and in four salts with nearly degenerate d orbitals Fe's Mössbauer splittings were mostly 1.6 to 3 times too large."}, "notes": ["The gradients are for atoms at rest. Vzz is the tensor's principal value of largest size. A coupling is the size of eQVzz/h, for the isotope's tabulated quadrupole moment Q (Stone, IAEA, INDC(NDS)-0833, 2021). A site's number counts its element's sites in the structure's order.", "Spin–orbit coupling is left out, which can move the gradients at and beside Te. In our tests it moved some heavy elements' by next to nothing, and Bi's in Bi₂Se₃ by over half.", "The gradients are those of the magnetic state, whose order, uneven filling of the orbitals or slight distortion can give a site a gradient or an asymmetry that the structure's symmetry forbids. Where it makes a site's atoms differ, the largest is given. An NQR line leaves out the hyperfine field of that order, which would split it."], "caution": "Some of these results are doubtful; see the notes after them.", "values": {"sites": {"Sc1": {"Vzz_1e21_V_per_m2": 2.44, "asymmetry": 0.91, "Vzz_axis": "along c", "isotope": "45Sc", "quadrupole_coupling_size_MHz": 13.0, "highest_NQR_line_MHz": 2.53}, "Sc2": {"Vzz_1e21_V_per_m2": -4.14, "asymmetry": 0.91, "Vzz_axis": "at 16° to its shortest bond (to Co)", "isotope": "45Sc", "quadrupole_coupling_size_MHz": 22.0, "highest_NQR_line_MHz": 4.3}, "Sc3": {"Vzz_1e21_V_per_m2": -1.62, "asymmetry": 0.8, "Vzz_axis": "at 42° to its shortest bond (to Co)", "isotope": "45Sc", "quadrupole_coupling_size_MHz": 8.6, "highest_NQR_line_MHz": 1.72}, "Co": {"Vzz_1e21_V_per_m2": -7.28, "asymmetry": 0.55, "isotope": "59Co", "quadrupole_coupling_size_MHz": 74.0, "highest_NQR_line_MHz": 15.4}, "Te": {"Vzz_1e21_V_per_m2": -1.83, "asymmetry": 0.69}}}, "structure": {"cell": {"a": 5.546, "b": 6.063, "c": 8.085, "beta": 109.8}, "sites": [["Sc", "2e", 0.1594, 0.25, 0.0958], ["Sc", "2e", 0.7105, 0.25, 0.6199], ["Sc", "4f", 0.3095, 0.5007, 0.8077], ["Co", "2e", 0.6991, 0.25, 0.9257], ["Te", "2e", 0.1496, 0.25, 0.4582]], "relaxed_in": "r²SCAN", "starting_structure": "a calculated one from the Alexandria database"}, "ground_state": {"method": "r²SCAN", "program": "dft", "energy_above_hull_meV_per_atom": 61, "magnetic_order": "antiferromagnetic", "kind_of_order_is_decided_in_this_method": false}, "notes_on_the_results": {"notes": ["At Co and Te, a coarser mesh of k-points may change the gradient by up to a quarter, or by 0.04 × 10²¹ V/m² where it is small.", "Where the asymmetry is near 1, Vzz's sign and axis say little.", "The remaining notes are on the crystal's structure and ground state.", "The magnetic order is undecided, since the lowest states are too close to rank with confidence. Only some starts reach its moments, and DFT often gives such a metal moments that the real one lacks, so this one's may not be real."]}, "run_times": {"this_property": ["r²SCAN single point with electric field gradients, 2 runs (12 atoms, spin-polarised): 2.6 min (350 k-points) and 10 min (756 k-points) on 16 vCPUs."]}}